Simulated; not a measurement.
{"series": "A metal's adatom takes a ligand from the terrace and desorbs (the metal and its face: Nb on Nb(110); the atoms of that element that it already has: 4; its other ligands, which are O atoms: 0; the atoms of that element on the cell's terrace: 1)", "what_changes": "the element that it takes", "about": "These values are gathered from the members' own records, and the series may have further members that aren't given here. A pair of members is compared in the methods that have both. The methods disagree on it if two put it in opposite orders, each by more than any stated margin, and it's otherwise too close to tell if one is within that margin. Signs are counted likewise. A percentage is null where the mean size is within the margin. Agreement between methods doesn't show that they're right.", "quantities": [{"quantity": "the reaction energy of the ligand's uptake, to the lowest adsorbed product found, in eV", "methods_and_checks": ["Plane-wave PAW DFT on slabs in the DFT code, with no zero-point terms. A learned potential proposed the structures, r²SCAN+rVV10 converged them, and any other method is a single point on those. This sort of step hasn't been checked against measurements. In a related check of 14 measured bonds of H, O, Cl and I atoms to metals, r²SCAN+rVV10 overbound by a mean 12% (28% in the four with a halogen), where RPBE erred by 5%. RPBE has no dispersion term, so can put a state that dispersion binds, as it does a large adsorbed molecule, far too high. The methods' agreement is therefore also counted without it."], "members": [{"member": "F", "r²SCAN+rVV10": 0.71, "rev-vdW-DF2": 0.73, "RPBE": 0.9}, {"member": "Cl", "note": "Its own record lists a doubt. It counts from a form of the surface 0.18 eV below the prepared one.", "r²SCAN+rVV10": 0.93, "rev-vdW-DF2": 0.8, "RPBE": 0.59}, {"member": "Br", "note": "Its own record lists a doubt. One of its adsorbed product's ligands still sits in a hollow of the terrace.", "r²SCAN+rVV10": 0.94, "rev-vdW-DF2": 0.85, "RPBE": 0.65}], "agreement": {"margin": 0.03, "all methods but RPBE": {"on_each_member's_sign": {"agree": 3, "disagree": 0}, "on_each_pair's_order": {"agree": 2, "disagree": 0, "too_close_to_tell": 1}}, "all methods": {"on_each_member's_sign": {"agree": 3, "disagree": 0}, "on_each_pair's_order": {"agree": 0, "disagree": 2, "too_close_to_tell": 1}}, "rev-vdW-DF2 against r²SCAN+rVV10": {"on_each_member's_sign": {"agree": 3, "disagree": 0}, "on_each_pair's_order": {"agree": 2, "disagree": 0, "too_close_to_tell": 1}, "mean_difference": -0.0667, "mean_absolute_difference_as_percent_of_the_mean_size": 9.3, "mean_absolute_difference_in_changes_between_members_as_percent_of_their_mean_size": 65.2}, "RPBE against r²SCAN+rVV10": {"on_each_member's_sign": {"agree": 3, "disagree": 0}, "on_each_pair's_order": {"agree": 0, "disagree": 2, "too_close_to_tell": 1}, "mean_difference": -0.147, "mean_absolute_difference_as_percent_of_the_mean_size": 31.8, "mean_absolute_difference_in_changes_between_members_as_percent_of_their_mean_size": 230.4}}}, {"quantity": "the desorption energy of the lowest adsorbed product found, in eV", "methods_and_checks": ["Plane-wave PAW DFT on slabs in the DFT code, with no zero-point terms. A learned potential proposed the structures, r²SCAN+rVV10 converged them, and any other method is a single point on those. This sort of step hasn't been checked against measurements. In a related check of 14 measured bonds of H, O, Cl and I atoms to metals, r²SCAN+rVV10 overbound by a mean 12% (28% in the four with a halogen), where RPBE erred by 5%. RPBE has no dispersion term, so can put a state that dispersion binds, as it does a large adsorbed molecule, far too high. The methods' agreement is therefore also counted without it."], "members": [{"member": "F", "r²SCAN+rVV10": 3.4, "rev-vdW-DF2": 2.65}, {"member": "Cl", "note": "Its own record lists a doubt.", "r²SCAN+rVV10": 6.92, "rev-vdW-DF2": 6.04, "RPBE": 3.88}, {"member": "Br", "note": "Its own record lists a doubt. One of its adsorbed product's ligands still sits in a hollow of the terrace.", "r²SCAN+rVV10": 7.67, "rev-vdW-DF2": 6.73, "RPBE": 4.54}]}, {"quantity": "the reaction energy, to the product in the gas, in eV", "methods_and_checks": ["Plane-wave PAW DFT on slabs in the DFT code, with no zero-point terms. A learned potential proposed the structures, r²SCAN+rVV10 converged them, and any other method is a single point on those. This sort of step hasn't been checked against measurements. In a related check of 14 measured bonds of H, O, Cl and I atoms to metals, r²SCAN+rVV10 overbound by a mean 12% (28% in the four with a halogen), where RPBE erred by 5%. RPBE has no dispersion term, so can put a state that dispersion binds, as it does a large adsorbed molecule, far too high. The methods' agreement is therefore also counted without it."], "members": [{"member": "F", "r²SCAN+rVV10": 4.11, "rev-vdW-DF2": 3.38, "RPBE": 1.96}, {"member": "Cl", "note": "Its own record lists a doubt. It counts from a form of the surface 0.18 eV below the prepared one.", "r²SCAN+rVV10": 7.84, "rev-vdW-DF2": 6.84, "RPBE": 4.47}, {"member": "Br", "note": "Its own record lists a doubt. One of its adsorbed product's ligands still sits in a hollow of the terrace.", "r²SCAN+rVV10": 8.61, "rev-vdW-DF2": 7.58, "RPBE": 5.19}], "agreement": {"margin": 0.03, "all methods but RPBE": {"on_each_member's_sign": {"agree": 3, "disagree": 0}, "on_each_pair's_order": {"agree": 3, "disagree": 0}}, "all methods": {"on_each_member's_sign": {"agree": 3, "disagree": 0}, "on_each_pair's_order": {"agree": 3, "disagree": 0}}, "rev-vdW-DF2 against r²SCAN+rVV10": {"on_each_member's_sign": {"agree": 3, "disagree": 0}, "on_each_pair's_order": {"agree": 3, "disagree": 0}, "mean_difference": -0.92, "mean_absolute_difference_as_percent_of_the_mean_size": 13.4, "mean_absolute_difference_in_changes_between_members_as_percent_of_their_mean_size": 6.7}, "RPBE against r²SCAN+rVV10": {"on_each_member's_sign": {"agree": 3, "disagree": 0}, "on_each_pair's_order": {"agree": 3, "disagree": 0}, "mean_difference": -2.98, "mean_absolute_difference_as_percent_of_the_mean_size": 43.5, "mean_absolute_difference_in_changes_between_members_as_percent_of_their_mean_size": 28.2}}}]}